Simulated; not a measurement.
{"material": "VPd₂ on 6H-SiC(0001)", "family": "contacts to silicon carbide", "design": {"semiconductor": "6H-SiC", "face": "(0001)", "contact": "VPd2"}, "name": "VPd₂ on 6H-SiC(0001)", "semiconductor": "6H-SiC", "semiconductor_face": "(0001)", "contact": "VPd2", "contact_structure": "relaxed from COD 1523676", "contact_space_group": "Immm", "spin": "none, so any magnetic order is left out", "terminating_element": null, "segregated_element": null, "method": "Periodic cells of alternating semiconductor and contact, each with two interfaces and its own orientation of the contact, which takes the strain. The learned potential PET-MAD chose each cell's endings and arrangement. Our DFT code then relaxed all but the semiconductor's middle in r²SCAN (PAW, 480 eV). A barrier joins r²SCAN's Fermi level to the bulk's HSE06 band edges through the electrostatic potential in that middle, with spin–orbit coupling in the valence edge. It is the named face's, and the interface energy is the mean of that face's and the opposite one's. The interface energy is against the bulk semiconductor and the strained contact, whose strain energy is the learned potential's, at the chemical potentials given, which are in the middle of any range that is left free, and against the pure element for any added atoms. That with no reservoir has each cell at the potentials that favour it least, of those that the two crystals allow. A relaxation has settled once its forces are under 0.12 eV/Å and the next step promises under 0.03 eV, or once they are under 0.35 eV/Å and two steps have gained under 0.03 eV.", "check_against_measurements": {"summary": "This method failed its comparison with measurements on such contacts. Against 8 published barriers of cleanly laid or reacted contacts on bare 6H-SiC, it was 0.39 eV off (root mean square), and 0.18 eV too high on average. Seven more, on oxygen-covered 3C-SiC, were 0.71 eV too low. Over all 15, the difference between two contacts was 0.51 eV off, which is worse than the 0.41 eV of predicting none, and had the right sign in only 12 of 23 pairs that differ by 0.2 eV or more. Most compounds, and interface energies, are unchecked. The calculated gaps are 0.11 to 0.14 eV under the measured ones in Hara's thesis (Kyoto University). So these values are this method's, and aren't known to be a real contact's.", "properties": {}}, "notes": ["on this polar face the barrier is rough, as the potential's slope in the semiconductor's middle is followed in a straight line to the face", "every interface is clean and at 0 K; the search lets the outer 3 to 4 Å of each crystal mix, which for a reactive metal can take up most or all of the contact, as that may be only 11 Å thick", "the search is short and can miss the lowest arrangement, and the barriers have no image lowering or band bending", "the k-mesh is shifted to leave out the zone's centre, so states at a band's very edge aren't sampled; a negative barrier means that the Fermi level lies in the band, and its size is rough", "VASP supplied the band edges' small steps from the k-mesh to the true extrema, and the spin–orbit shift", "the search could add or remove outer atoms, so the element that meets the contact needn't be the one that usually ends this face"], "electron_barrier_eV": 1.12, "hole_barrier_eV": 1.79, "hse06_band_gap_eV": 2.91, "interface_energy_J_per_m2": 1.22, "interface_energy_with_no_reservoir_J_per_m2": 1.83, "values_are": "means over the cells", "cells_without_a_result": 0, "barrier_standard_error_eV": 0.15, "barrier_standard_error_is": "from these cells' scatter", "chemical_potentials_against_the_elements_eV": {"Si": -0.36, "C": -0.36, "V": -0.42, "Pd": -0.21}, "cells": [{"contact_face": "(001)", "contact_strains_percent": [2.0, -2.0], "area_angstrom2": 41.0, "formula": "C45Pd34Si51V12", "electron_barrier_eV": 1.09, "hole_barrier_eV": 1.82, "interface_energy_J_per_m2": 1.16, "rough_electron_barrier_at_the_opposite_face_eV": 1.18, "k_mesh": [6, 4, 1], "largest_force_eV_per_angstrom": 0.088, "relaxation_settled": true, "thickest_mixed_layer_angstrom": 0.4, "contact_atoms": 46, "contact_atoms_over_3.6_angstrom_from_the_semiconductors": 32, "structure_from_the_learned_potential": {"lattice_angstrom": [[0.0, 5.329, 0.0], [-7.692, -2.664, 0.0], [-3.272, 0.052, 41.282]], "species": ["V", "V", "V", "V", "Pd", "Pd", "Pd", "Pd", "Pd", "Pd", "Pd", "Pd", "Pd", "Si", "Si", "Si", "Si", "Si", "C", "C", "C", "C", "C", "Si", "Si", "Si", "Si", "Si", "C", "C", "C", "C", "C", "Si", "Si", "Si", "Si", "Si", "C", "C", "C", "C", "C", "Si", "Si", "Si", "Si", "Si", "C", "C", "C", "C", "C", "Si", "Si", "Si", "Si", "Si", "C", "C", "C", "C", "C", "Si", "Si", "Si", "Si", "Si", "C", "C", "C", "C", "C", "Si", "Si", "Si", "Si", "Si", "C", "C", "C", "C", "C", "Si", "Si", "Si", "Si", "Si", "C", "C", "C", "C", "C", "Si", "Si", "Si", "Si", "Si", "C", "C", "C", "C", "C", "Si", "Si", "Si", "Si", "Si", "Pd", "Pd", "Pd", "Si", "Pd", "Pd", "Pd", "Pd", "Pd", "Pd", "V", "V", "V", "V", "Pd", "Pd", "Pd", "Pd", "Pd", "Pd", "Pd", "Pd", "V", "V", "V", "V", "Pd", "Pd", "Pd", "Pd", "Pd", "Pd", "Pd", "Pd"], "cartesian_positions_angstrom": [[-7.693, -0.012, -17.162], [-3.842, 2.64, -17.159], [-3.853, -0.024, -17.159], [-7.693, 2.628, -17.072], [-5.758, -1.364, -15.884], [-1.941, 1.3, -15.884], [-5.722, 1.3, -15.777], [-1.977, 3.964, -15.776], [-7.692, 2.632, -14.178], [-3.404, 0.185, -13.81], [-4.284, 2.848, -13.815], [-6.304, -0.216, -13.564], [-1.386, 2.448, -13.564], [-1.538, 0.55, -12.272], [-6.152, -2.114, -12.272], [-2.804, 3.754, -12.268], [-4.888, 1.09, -12.267], [-7.691, 1.112, -12.205], [-3.063, 3.563, -10.404], [-4.629, 0.898, -10.402], [-6.159, -1.791, -10.391], [-1.535, 0.874, -10.39], [-0.001, 3.56, -10.333], [-4.618, -0.887, -9.795], [-3.076, 1.779, -9.794], [-7.693, -0.894, -9.773], [-1.537, 4.443, -9.716], [-6.157, 1.778, -9.716], [-4.617, -0.888, -7.898], [-3.077, 1.777, -7.898], [-7.692, -0.894, -7.88], [-1.542, 4.441, -7.848], [-6.152, 1.777, -7.848], [-3.084, 0.003, -7.24], [-4.61, 2.668, -7.24], [-6.154, -0.005, -7.236], [-1.54, 2.659, -7.237], [-7.692, -2.663, -7.221], [-6.154, -0.003, -5.346], [-3.082, 0.002, -5.349], [-4.612, 2.666, -5.349], [-0.001, 0.0, -5.338], [-1.54, 2.662, -5.347], [-0.001, 1.776, -4.715], [-4.615, -0.888, -4.716], [-6.152, 1.776, -4.719], [-1.541, 4.44, -4.719], [-3.078, 1.776, -4.717], [0.0, 1.776, -2.831], [-4.615, -0.888, -2.831], [-6.153, 1.776, -2.831], [-1.538, 4.441, -2.831], [-3.077, 1.776, -2.831], [-1.538, 0.888, -2.204], [-6.153, -1.776, -2.204], [0.0, 3.553, -2.204], [-3.077, 3.553, -2.204], [-4.615, 0.888, -2.204], [-1.538, 0.888, -0.317], [-6.153, -1.776, -0.317], [0.0, 3.553, -0.317], [-3.077, 3.553, -0.317], [-4.615, 0.888, -0.317], [-6.153, 0.0, 0.314], [-3.077, 0.0, 0.314], [-4.615, 2.664, 0.314], [0.0, 0.0, 0.314], [-1.538, 2.664, 0.314], [-6.153, 0.0, 2.206], [-3.077, 0.0, 2.206], [-4.615, 2.664, 2.206], [0.0, 0.0, 2.206], [-1.538, 2.664, 2.206], [-1.538, 0.888, 2.831], [-6.153, -1.776, 2.831], [0.0, 3.553, 2.831], [-3.077, 3.553, 2.831], [-4.615, 0.888, 2.831], [-1.537, 0.889, 4.723], [-6.154, -1.777, 4.721], [0.0, 3.553, 4.72], [-3.077, 3.555, 4.721], [-4.614, 0.889, 4.72], [0.002, 1.778, 5.35], [-4.618, -0.887, 5.346], [-6.153, 1.774, 5.347], [-1.537, 4.44, 5.347], [-3.076, 1.779, 5.345], [-3.077, 1.783, 7.237], [-4.622, -0.887, 7.237], [-6.151, 1.774, 7.239], [-1.536, 4.44, 7.24], [-7.687, -0.881, 7.247], [-3.082, 0.002, 7.841], [-7.683, 2.669, 7.861], [-4.621, 2.668, 7.862], [-1.536, 2.661, 7.868], [-6.151, 0.006, 7.888], [-3.081, -0.001, 9.736], [-7.678, 2.671, 9.752], [-4.632, 2.66, 9.758], [-1.527, 2.657, 9.788], [-6.141, 0.005, 9.817], [-1.535, 4.465, 10.355], [-3.113, 1.756, 10.399], [-4.598, -0.879, 10.442], [-7.663, -0.903, 10.464], [-6.176, 1.782, 10.486], [-1.822, 2.638, 12.232], [-4.632, 2.806, 12.234], [-3.651, 0.146, 12.602], [-1.279, -0.053, 12.649], [-7.059, -1.285, 12.792], [-6.951, 1.331, 12.817], [-4.999, -1.263, 14.628], [-1.544, 1.338, 14.626], [-4.978, 1.415, 14.659], [-1.489, 3.978, 14.636], [-7.075, 0.026, 15.809], [-7.102, 2.692, 15.829], [-3.276, 0.029, 16.092], [-3.299, 2.7, 16.134], [-1.295, 4.032, 17.283], [-5.248, -1.3, 17.292], [-1.293, 1.371, 17.269], [-5.246, 1.362, 17.303], [-3.263, 0.033, 18.703], [-7.122, 0.033, 18.735], [-3.266, 2.698, 18.714], [-7.122, 2.699, 18.732], [-5.196, 1.362, 20.05], [-1.342, 4.029, 20.059], [-5.2, -1.3, 20.058], [-1.348, 1.361, 20.048], [-3.272, 0.028, 21.379], [-7.119, 0.032, 21.397], [-3.272, 2.699, 21.391], [-7.114, 2.697, 21.396], [-5.185, 1.363, 22.776], [-1.356, 4.03, 22.824], [-5.186, -1.299, 22.825], [-1.357, 1.363, 22.774]]}, "structure_relaxed_in_r2scan": {"lattice_angstrom": [[0.0, 5.329, 0.0], [-7.692, -2.664, 0.0], [-3.259, 0.077, 41.273]], "species": ["V", "V", "V", "V", "Pd", "Pd", "Pd", "Pd", "Pd", "Pd", "Pd", "Pd", "Pd", "Si", "Si", "Si", "Si", "Si", "C", "C", "C", "C", "C", "Si", "Si", "Si", "Si", "Si", "C", "C", "C", "C", "C", "Si", "Si", "Si", "Si", "Si", "C", "C", "C", "C", "C", "Si", "Si", "Si", "Si", "Si", "C", "C", "C", "C", "C", "Si", "Si", "Si", "Si", "Si", "C", "C", "C", "C", "C", "Si", "Si", "Si", "Si", "Si", "C", "C", "C", "C", "C", "Si", "Si", "Si", "Si", "Si", "C", "C", "C", "C", "C", "Si", "Si", "Si", "Si", "Si", "C", "C", "C", "C", "C", "Si", "Si", "Si", "Si", "Si", "C", "C", "C", "C", "C", "Si", "Si", "Si", "Si", "Si", "Pd", "Pd", "Pd", "Si", "Pd", "Pd", "Pd", "Pd", "Pd", "Pd", "V", "V", "V", "V", "Pd", "Pd", "Pd", "Pd", "Pd", "Pd", "Pd", "Pd", "V", "V", "V", "V", "Pd", "Pd", "Pd", "Pd", "Pd", "Pd", "Pd", "Pd"], "cartesian_positions_angstrom": [[-7.711, -0.047, -17.159], [-3.859, 2.622, -17.148], [-3.861, -0.045, -17.168], [-7.699, 2.585, -17.017], [-5.752, -1.372, -15.862], [-1.969, 1.285, -15.864], [-5.694, 1.299, -15.746], [-2.022, 3.957, -15.744], [-7.696, 2.626, -14.178], [-3.399, 0.175, -13.793], [-4.284, 2.837, -13.809], [-6.305, -0.217, -13.559], [-1.366, 2.438, -13.569], [-1.549, 0.554, -12.271], [-6.138, -2.111, -12.274], [-2.787, 3.742, -12.265], [-4.891, 1.086, -12.259], [-7.7, 1.128, -12.202], [-3.058, 3.569, -10.401], [-4.632, 0.906, -10.398], [-6.155, -1.79, -10.393], [-1.535, 0.874, -10.393], [0.001, 3.574, -10.329], [-4.615, -0.882, -9.801], [-3.075, 1.784, -9.799], [-7.691, -0.885, -9.787], [-1.535, 4.446, -9.714], [-6.155, 1.782, -9.713], [-4.614, -0.885, -7.893], [-3.075, 1.78, -7.893], [-7.69, -0.89, -7.882], [-1.54, 4.444, -7.843], [-6.15, 1.779, -7.842], [-3.082, 0.006, -7.245], [-4.608, 2.671, -7.244], [-6.152, -0.004, -7.243], [-1.537, 2.66, -7.243], [-7.691, -2.658, -7.229], [-6.152, -0.001, -5.346], [-3.08, 0.004, -5.347], [-4.61, 2.669, -5.347], [0.001, 0.003, -5.338], [-1.538, 2.663, -5.346], [0.001, 1.778, -4.719], [-4.615, -0.887, -4.72], [-6.151, 1.778, -4.723], [-1.54, 4.442, -4.723], [-3.076, 1.778, -4.72], [0.0, 1.776, -2.831], [-4.615, -0.888, -2.831], [-6.153, 1.776, -2.831], [-1.538, 4.441, -2.831], [-3.077, 1.776, -2.831], [-1.538, 0.888, -2.204], [-6.153, -1.776, -2.204], [0.0, 3.553, -2.204], [-3.077, 3.553, -2.204], [-4.615, 0.888, -2.204], [-1.538, 0.888, -0.317], [-6.153, -1.776, -0.317], [0.0, 3.553, -0.317], [-3.077, 3.553, -0.317], [-4.615, 0.888, -0.317], [-6.153, 0.0, 0.314], [-3.077, 0.0, 0.314], [-4.615, 2.664, 0.314], [0.0, 0.0, 0.314], [-1.538, 2.664, 0.314], [-6.153, 0.0, 2.206], [-3.077, 0.0, 2.206], [-4.615, 2.664, 2.206], [0.0, 0.0, 2.206], [-1.538, 2.664, 2.206], [-1.538, 0.888, 2.831], [-6.153, -1.776, 2.831], [0.0, 3.553, 2.831], [-3.077, 3.553, 2.831], [-4.615, 0.888, 2.831], [-1.537, 0.893, 4.722], [-6.155, -1.772, 4.719], [0.001, 3.558, 4.717], [-3.078, 3.559, 4.718], [-4.614, 0.893, 4.719], [0.002, 1.786, 5.35], [-4.619, -0.882, 5.346], [-6.152, 1.78, 5.348], [-1.538, 4.445, 5.346], [-3.076, 1.785, 5.347], [-3.078, 1.792, 7.238], [-4.622, -0.876, 7.233], [-6.152, 1.784, 7.234], [-1.538, 4.451, 7.235], [-7.688, -0.87, 7.241], [-3.085, 0.01, 7.851], [-7.684, 2.681, 7.863], [-4.623, 2.68, 7.866], [-1.536, 2.676, 7.871], [-6.15, 0.016, 7.894], [-3.082, 0.015, 9.734], [-7.676, 2.694, 9.734], [-4.635, 2.683, 9.756], [-1.523, 2.69, 9.784], [-6.134, 0.024, 9.809], [-1.527, 4.503, 10.368], [-3.112, 1.776, 10.375], [-4.598, -0.862, 10.468], [-7.657, -0.884, 10.447], [-6.18, 1.801, 10.484], [-1.788, 2.498, 12.219], [-4.6, 2.765, 12.252], [-3.626, 0.081, 12.656], [-1.249, -0.102, 12.646], [-7.024, -1.343, 12.742], [-6.944, 1.264, 12.765], [-5.059, -1.29, 14.617], [-1.497, 1.313, 14.613], [-5.022, 1.387, 14.636], [-1.442, 3.946, 14.615], [-7.078, 0.018, 15.891], [-7.133, 2.662, 15.9], [-3.272, 0.011, 16.042], [-3.304, 2.694, 16.094], [-1.318, 4.016, 17.288], [-5.228, -1.313, 17.282], [-1.32, 1.359, 17.271], [-5.227, 1.351, 17.291], [-3.267, 0.021, 18.686], [-7.121, 0.019, 18.724], [-3.271, 2.687, 18.698], [-7.126, 2.687, 18.719], [-5.198, 1.35, 20.054], [-1.343, 4.02, 20.062], [-5.2, -1.312, 20.06], [-1.35, 1.357, 20.06], [-3.272, 0.02, 21.369], [-7.12, 0.021, 21.398], [-3.274, 2.693, 21.376], [-7.118, 2.686, 21.397], [-5.176, 1.36, 22.78], [-1.367, 4.02, 22.833], [-5.18, -1.306, 22.837], [-1.368, 1.358, 22.78]]}}, {"contact_face": "(110)", "contact_strains_percent": [1.1, -1.4], "area_angstrom2": 57.4, "formula": "C63Pd36Si70V16", "electron_barrier_eV": 1.46, "hole_barrier_eV": 1.45, "interface_energy_J_per_m2": 1.25, "rough_electron_barrier_at_the_opposite_face_eV": 0.95, "k_mesh": [4, 4, 1], "largest_force_eV_per_angstrom": 0.091, "relaxation_settled": true, "thickest_mixed_layer_angstrom": 0.0, "contact_atoms": 52, "contact_atoms_over_3.6_angstrom_from_the_semiconductors": 36, "structure_from_the_learned_potential": {"lattice_angstrom": [[-1.538, 7.993, 0.0], [-6.153, -5.329, 0.0], [3.251, -0.582, 37.707]], "species": ["V", "V", "V", "Pd", "Pd", "Pd", "Pd", "Pd", "Pd", "V", "V", "Pd", "Pd", "Pd", "Pd", "Pd", "Si", "Si", "Si", "Si", "Si", "Si", "Si", "C", "C", "C", "C", "C", "C", "C", "Si", "Si", "Si", "Si", "Si", "Si", "Si", "C", "C", "C", "C", "C", "C", "C", "Si", "Si", "Si", "Si", "Si", "Si", "Si", "C", "C", "C", "C", "C", "C", "C", "Si", "Si", "Si", "Si", "Si", "Si", "Si", "C", "C", "C", "C", "C", "C", "C", "Si", "Si", "Si", "Si", "Si", "Si", "Si", "C", "C", "C", "C", "C", "C", "C", "Si", "Si", "Si", "Si", "Si", "Si", "Si", "C", "C", "C", "C", "C", "C", "C", "Si", "Si", "Si", "Si", "Si", "Si", "Si", "C", "C", "C", "C", "C", "C", "C", "Si", "Si", "Si", "Si", "Si", "Si", "Si", "C", "C", "C", "C", "C", "C", "C", "Si", "Si", "Si", "Si", "Si", "Si", "Si", "C", "C", "C", "C", "C", "C", "C", "Si", "Si", "Si", "Si", "Si", "Si", "Si", "Pd", "Pd", "Pd", "Pd", "Pd", "Pd", "Pd", "V", "V", "Pd", "Pd", "Pd", "Pd", "Pd", "Pd", "V", "V", "V", "V", "V", "V", "Pd", "Pd", "Pd", "Pd", "Pd", "Pd", "V", "V", "V", "Pd", "Pd", "Pd", "Pd", "Pd", "Pd"], "cartesian_positions_angstrom": [[-6.188, 2.923, -16.233], [-1.501, 3.667, -16.244], [-3.083, -0.696, -16.155], [-3.994, 4.646, -16.137], [-1.972, 6.431, -16.088], [-5.675, 0.109, -16.133], [-3.754, 1.98, -16.139], [-5.078, -2.495, -16.087], [-1.13, 1.061, -16.032], [-4.589, -0.845, -14.022], [-2.876, 1.543, -13.926], [-5.93, 1.621, -13.873], [-1.774, -1.038, -13.796], [-6.222, -3.2, -13.747], [-1.638, 4.584, -13.709], [-4.836, 4.315, -13.644], [-3.123, 3.338, -12.32], [-1.532, 6.503, -12.261], [-6.468, 3.381, -12.264], [-4.406, 0.816, -12.229], [-6.062, -1.476, -12.238], [-3.283, -1.803, -12.244], [-1.339, 0.758, -12.238], [-3.08, 3.535, -10.429], [-6.169, 3.545, -10.393], [-4.6, 0.887, -10.368], [-1.537, 6.223, -10.384], [-6.15, -1.749, -10.387], [-3.086, -1.784, -10.385], [-1.529, 0.88, -10.363], [-4.621, 4.42, -9.784], [-1.553, 4.447, -9.779], [-6.154, 1.774, -9.748], [-6.152, -3.545, -9.754], [-3.062, 1.773, -9.748], [-1.537, -0.893, -9.747], [-4.613, -0.883, -9.723], [-4.616, 4.434, -7.892], [-1.546, 4.44, -7.889], [-6.152, 1.774, -7.87], [-6.152, -3.546, -7.874], [-3.073, 1.778, -7.871], [-1.543, -0.893, -7.87], [-4.614, -0.889, -7.857], [-6.155, -5.328, -7.235], [-1.538, 2.668, -7.233], [-4.614, 2.663, -7.234], [-6.16, -0.002, -7.232], [-3.081, 5.324, -7.237], [-4.612, -2.669, -7.232], [-3.075, 0.002, -7.225], [-4.613, -2.667, -5.346], [-6.157, -0.001, -5.346], [-3.078, 0.0, -5.342], [-4.616, 2.664, -5.347], [-0.002, 0.0, -5.348], [-1.539, 2.666, -5.346], [-3.079, 5.327, -5.349], [-6.153, -3.552, -4.716], [-1.54, 4.441, -4.716], [-4.616, -0.889, -4.716], [-6.154, 1.776, -4.717], [-1.539, -0.889, -4.717], [-3.077, 1.777, -4.716], [-4.615, 4.44, -4.715], [-6.153, -3.553, -2.831], [-1.538, 4.441, -2.831], [-4.615, -0.888, -2.831], [-6.153, 1.776, -2.831], [-1.538, -0.888, -2.831], [-3.077, 1.776, -2.831], [-4.615, 4.441, -2.831], [-1.538, 0.888, -2.204], [-3.077, 3.553, -2.204], [-6.153, -1.776, -2.204], [-1.538, 6.217, -2.204], [-3.077, -1.776, -2.204], [-4.615, 0.888, -2.204], [-6.153, 3.553, -2.204], [-1.538, 0.888, -0.317], [-3.077, 3.553, -0.317], [-6.153, -1.776, -0.317], [-1.538, 6.217, -0.317], [-3.077, -1.776, -0.317], [-4.615, 0.888, -0.317], [-6.153, 3.553, -0.317], [-4.615, -2.664, 0.314], [-6.153, 0.0, 0.314], [-3.077, 0.0, 0.314], [-4.615, 2.664, 0.314], [0.0, 0.0, 0.314], [-1.538, 2.664, 0.314], [-3.077, 5.329, 0.314], [-4.615, -2.664, 2.206], [-6.153, 0.0, 2.206], [-3.077, 0.0, 2.206], [-4.615, 2.664, 2.206], [0.0, 0.0, 2.206], [-1.538, 2.664, 2.206], [-3.077, 5.329, 2.206], [-1.538, 0.888, 2.831], [-3.077, 3.553, 2.831], [-6.153, -1.776, 2.831], [-1.538, 6.217, 2.831], [-3.077, -1.776, 2.831], [-4.615, 0.888, 2.831], [-6.153, 3.553, 2.831], [-1.539, 0.889, 4.722], [-3.076, 3.552, 4.721], [-6.154, -1.774, 4.721], [-1.538, 6.214, 4.723], [-3.076, -1.776, 4.716], [-4.611, 0.892, 4.721], [-6.157, 3.556, 4.72], [-6.159, -3.548, 5.35], [-1.541, 4.436, 5.355], [-4.612, -0.886, 5.342], [-6.152, 1.778, 5.341], [-1.539, -0.889, 5.345], [-3.072, 1.779, 5.356], [-4.615, 4.441, 5.343], [-6.151, 1.779, 7.224], [-4.611, -0.885, 7.225], [-4.617, 4.441, 7.227], [-1.542, -0.886, 7.232], [-6.162, -3.546, 7.246], [-1.544, 4.434, 7.256], [-3.067, 1.782, 7.259], [-6.15, 0.002, 7.845], [-7.691, 2.664, 7.849], [-4.613, -2.664, 7.851], [-4.616, 2.669, 7.862], [-3.088, 5.334, 7.866], [-3.078, 0.001, 7.868], [-1.534, 2.665, 7.914], [-6.151, -0.0, 9.73], [-4.613, -2.667, 9.733], [-7.688, 2.662, 9.738], [-4.622, 2.666, 9.76], [-3.096, 5.342, 9.765], [-3.085, 0.007, 9.775], [-1.534, 2.669, 9.899], [-6.162, 1.766, 10.375], [-4.624, -0.901, 10.389], [-1.536, -0.875, 10.413], [-1.54, 4.498, 10.426], [-4.632, 4.437, 10.442], [-6.105, -3.584, 10.455], [-3.115, 1.783, 10.469], [-0.801, -0.098, 12.586], [-4.829, -3.593, 12.581], [-3.782, 3.534, 12.633], [-1.754, 5.194, 12.673], [-5.273, -0.987, 12.673], [-5.873, 1.702, 12.683], [-3.249, 0.878, 12.696], [-1.254, 2.623, 12.744], [-2.786, -1.881, 12.935], [-6.372, -3.902, 14.862], [-6.856, -1.284, 14.931], [-2.238, -0.39, 14.951], [-5.321, 3.19, 14.941], [-3.26, 5.003, 14.964], [-4.822, 0.544, 14.973], [-7.361, 1.432, 14.952], [-2.763, 2.307, 14.928], [-4.305, -2.149, 14.973], [-2.84, 6.427, 17.192], [-4.351, 2.002, 17.127], [-5.889, -2.438, 17.134], [-1.786, 1.154, 17.136], [-4.892, 4.685, 17.162], [-6.418, 0.252, 17.154], [-2.308, 3.745, 17.159], [-3.823, -0.692, 17.161], [-6.923, 2.848, 17.128], [-2.851, -1.886, 19.36], [-5.958, 1.669, 19.422], [-1.335, 2.635, 19.347], [-3.366, 0.866, 19.358], [-4.962, -3.633, 19.377], [-1.83, 5.262, 19.371], [-3.926, 3.449, 19.375], [-5.378, -0.996, 19.36], [-0.814, -0.126, 19.348]]}, "structure_relaxed_in_r2scan": {"lattice_angstrom": [[-1.538, 7.993, 0.0], [-6.153, -5.329, 0.0], [3.288, -0.543, 37.671]], "species": ["V", "V", "V", "Pd", "Pd", "Pd", "Pd", "Pd", "Pd", "V", "V", "Pd", "Pd", "Pd", "Pd", "Pd", "Si", "Si", "Si", "Si", "Si", "Si", "Si", "C", "C", "C", "C", "C", "C", "C", "Si", "Si", "Si", "Si", "Si", "Si", "Si", "C", "C", "C", "C", "C", "C", "C", "Si", "Si", "Si", "Si", "Si", "Si", "Si", "C", "C", "C", "C", "C", "C", "C", "Si", "Si", "Si", "Si", "Si", "Si", "Si", "C", "C", "C", "C", "C", "C", "C", "Si", "Si", "Si", "Si", "Si", "Si", "Si", "C", "C", "C", "C", "C", "C", "C", "Si", "Si", "Si", "Si", "Si", "Si", "Si", "C", "C", "C", "C", "C", "C", "C", "Si", "Si", "Si", "Si", "Si", "Si", "Si", "C", "C", "C", "C", "C", "C", "C", "Si", "Si", "Si", "Si", "Si", "Si", "Si", "C", "C", "C", "C", "C", "C", "C", "Si", "Si", "Si", "Si", "Si", "Si", "Si", "C", "C", "C", "C", "C", "C", "C", "Si", "Si", "Si", "Si", "Si", "Si", "Si", "Pd", "Pd", "Pd", "Pd", "Pd", "Pd", "Pd", "V", "V", "Pd", "Pd", "Pd", "Pd", "Pd", "Pd", "V", "V", "V", "V", "V", "V", "Pd", "Pd", "Pd", "Pd", "Pd", "Pd", "V", "V", "V", "Pd", "Pd", "Pd", "Pd", "Pd", "Pd"], "cartesian_positions_angstrom": [[-6.185, 2.919, -16.215], [-1.512, 3.718, -16.264], [-3.101, -0.686, -16.121], [-3.97, 4.675, -16.099], [-1.97, 6.481, -16.096], [-5.689, 0.091, -16.114], [-3.786, 1.991, -16.093], [-5.067, -2.518, -16.073], [-1.138, 1.103, -16.035], [-4.599, -0.887, -14.045], [-2.814, 1.595, -13.931], [-5.93, 1.589, -13.824], [-1.808, -1.023, -13.813], [-6.234, -3.23, -13.734], [-1.611, 4.588, -13.708], [-4.849, 4.308, -13.655], [-3.125, 3.378, -12.319], [-1.55, 6.508, -12.264], [-6.459, 3.381, -12.258], [-4.356, 0.83, -12.254], [-6.062, -1.499, -12.24], [-3.283, -1.82, -12.242], [-1.35, 0.739, -12.225], [-3.079, 3.538, -10.422], [-6.172, 3.544, -10.386], [-4.594, 0.889, -10.38], [-1.534, 6.228, -10.383], [-6.152, -1.751, -10.383], [-3.086, -1.783, -10.38], [-1.527, 0.877, -10.35], [-4.621, 4.421, -9.789], [-1.552, 4.45, -9.787], [-6.15, 1.773, -9.758], [-6.152, -3.548, -9.754], [-3.062, 1.777, -9.756], [-1.533, -0.894, -9.746], [-4.612, -0.88, -9.734], [-4.615, 4.434, -7.888], [-1.543, 4.44, -7.887], [-6.148, 1.773, -7.87], [-6.152, -3.546, -7.868], [-3.072, 1.777, -7.868], [-1.541, -0.894, -7.864], [-4.615, -0.887, -7.859], [-6.151, -5.329, -7.242], [-1.537, 2.668, -7.238], [-4.612, 2.663, -7.239], [-6.159, -0.002, -7.239], [-3.079, 5.322, -7.242], [-4.61, -2.668, -7.239], [-3.074, 0.001, -7.232], [-4.612, -2.666, -5.346], [-6.156, -0.001, -5.346], [-3.076, 0.0, -5.342], [-4.614, 2.664, -5.345], [0.001, -0.001, -5.348], [-1.537, 2.666, -5.344], [-3.078, 5.326, -5.347], [-6.152, -3.553, -4.719], [-1.539, 4.441, -4.717], [-4.615, -0.889, -4.719], [-6.153, 1.776, -4.719], [-1.538, -0.89, -4.719], [-3.075, 1.777, -4.718], [-4.614, 4.44, -4.717], [-6.153, -3.553, -2.831], [-1.538, 4.441, -2.831], [-4.615, -0.888, -2.831], [-6.153, 1.776, -2.831], [-1.538, -0.888, -2.831], [-3.077, 1.776, -2.831], [-4.615, 4.441, -2.831], [-1.538, 0.888, -2.204], [-3.077, 3.553, -2.204], [-6.153, -1.776, -2.204], [-1.538, 6.217, -2.204], [-3.077, -1.776, -2.204], [-4.615, 0.888, -2.204], [-6.153, 3.553, -2.204], [-1.538, 0.888, -0.317], [-3.077, 3.553, -0.317], [-6.153, -1.776, -0.317], [-1.538, 6.217, -0.317], [-3.077, -1.776, -0.317], [-4.615, 0.888, -0.317], [-6.153, 3.553, -0.317], [-4.615, -2.664, 0.314], [-6.153, 0.0, 0.314], [-3.077, 0.0, 0.314], [-4.615, 2.664, 0.314], [0.0, 0.0, 0.314], [-1.538, 2.664, 0.314], [-3.077, 5.329, 0.314], [-4.615, -2.664, 2.206], [-6.153, 0.0, 2.206], [-3.077, 0.0, 2.206], [-4.615, 2.664, 2.206], [0.0, 0.0, 2.206], [-1.538, 2.664, 2.206], [-3.077, 5.329, 2.206], [-1.538, 0.888, 2.831], [-3.077, 3.553, 2.831], [-6.153, -1.776, 2.831], [-1.538, 6.217, 2.831], [-3.077, -1.776, 2.831], [-4.615, 0.888, 2.831], [-6.153, 3.553, 2.831], [-1.54, 0.887, 4.716], [-3.077, 3.55, 4.717], [-6.157, -1.776, 4.717], [-1.54, 6.212, 4.719], [-3.078, -1.779, 4.713], [-4.611, 0.89, 4.716], [-6.158, 3.554, 4.717], [-6.161, -3.55, 5.35], [-1.543, 4.434, 5.359], [-4.616, -0.888, 5.344], [-6.153, 1.774, 5.342], [-1.542, -0.891, 5.346], [-3.072, 1.777, 5.357], [-4.616, 4.438, 5.346], [-6.153, 1.772, 7.217], [-4.616, -0.89, 7.222], [-4.616, 4.436, 7.226], [-1.545, -0.891, 7.228], [-6.163, -3.551, 7.238], [-1.548, 4.431, 7.257], [-3.07, 1.778, 7.253], [-6.155, -0.004, 7.859], [-7.692, 2.659, 7.846], [-4.614, -2.671, 7.852], [-4.618, 2.661, 7.867], [-3.091, 5.332, 7.881], [-3.083, -0.004, 7.872], [-1.536, 2.66, 7.92], [-6.16, -0.01, 9.737], [-4.614, -2.673, 9.728], [-7.682, 2.655, 9.72], [-4.627, 2.652, 9.751], [-3.101, 5.337, 9.785], [-3.087, -0.007, 9.769], [-1.538, 2.658, 9.878], [-6.166, 1.757, 10.398], [-4.63, -0.912, 10.396], [-1.526, -0.865, 10.405], [-1.544, 4.478, 10.452], [-4.641, 4.414, 10.452], [-6.114, -3.591, 10.438], [-3.117, 1.772, 10.473], [-0.812, -0.116, 12.591], [-4.852, -3.617, 12.553], [-3.804, 3.558, 12.657], [-1.736, 5.195, 12.708], [-5.282, -0.973, 12.675], [-5.881, 1.713, 12.719], [-3.274, 0.872, 12.689], [-1.276, 2.609, 12.747], [-2.81, -1.893, 12.936], [-6.356, -3.904, 14.831], [-6.84, -1.293, 14.936], [-2.228, -0.4, 14.942], [-5.324, 3.188, 14.96], [-3.258, 4.989, 14.965], [-4.812, 0.546, 14.951], [-7.355, 1.424, 14.948], [-2.741, 2.296, 14.874], [-4.298, -2.151, 14.917], [-2.849, 6.43, 17.206], [-4.353, 2.011, 17.113], [-5.897, -2.422, 17.127], [-1.77, 1.158, 17.113], [-4.894, 4.691, 17.151], [-6.416, 0.255, 17.122], [-2.314, 3.75, 17.153], [-3.817, -0.684, 17.144], [-6.928, 2.858, 17.13], [-2.828, -1.875, 19.354], [-5.913, 1.706, 19.398], [-1.296, 2.664, 19.349], [-3.322, 0.89, 19.326], [-4.947, -3.597, 19.363], [-1.802, 5.284, 19.355], [-3.898, 3.476, 19.37], [-5.36, -0.947, 19.338], [-0.784, -0.1, 19.361]]}}, {"contact_face": "(001)", "contact_strains_percent": [-2.0, -4.8], "area_angstrom2": 57.4, "formula": "C56Pd50Si63V18", "electron_barrier_eV": 0.73, "hole_barrier_eV": 2.18, "interface_energy_J_per_m2": 1.06, "rough_electron_barrier_at_the_opposite_face_eV": 1.06, "k_mesh": [6, 4, 1], "largest_force_eV_per_angstrom": 0.068, "relaxation_settled": true, "thickest_mixed_layer_angstrom": 0.0, "contact_atoms": 68, "contact_atoms_over_3.6_angstrom_from_the_semiconductors": 54, "structure_from_the_learned_potential": {"lattice_angstrom": [[0.0, 5.329, 0.0], [-10.768, -2.664, 0.0], [4.552, -0.043, 39.302]], "species": ["V", "V", "V", "V", "V", "V", "Pd", "Pd", "Pd", "Pd", "Pd", "Pd", "Pd", "Pd", "Pd", "Pd", "Pd", "Pd", "Pd", "Si", "Si", "Si", "Si", "Si", "Si", "Si", "C", "C", "C", "C", "C", "C", "C", "Si", "Si", "Si", "Si", "Si", "Si", "Si", "C", "C", "C", "C", "C", "C", "C", "Si", "Si", "Si", "Si", "Si", "Si", "Si", "C", "C", "C", "C", "C", "C", "C", "Si", "Si", "Si", "Si", "Si", "Si", "Si", "C", "C", "C", "C", "C", "C", "C", "Si", "Si", "Si", "Si", "Si", "Si", "Si", "C", "C", "C", "C", "C", "C", "C", "Si", "Si", "Si", "Si", "Si", "Si", "Si", "C", "C", "C", "C", "C", "C", "C", "Si", "Si", "Si", "Si", "Si", "Si", "Si", "C", "C", "C", "C", "C", "C", "C", "Si", "Si", "Si", "Si", "Si", "Si", "Si", "C", "C", "C", "C", "C", "C", "C", "Si", "Si", "Si", "Si", "Si", "Si", "Si", "Pd", "Pd", "Pd", "Pd", "Pd", "Pd", "Pd", "Pd", "Pd", "Pd", "Pd", "Pd", "Pd", "V", "V", "V", "V", "V", "V", "Pd", "Pd", "Pd", "Pd", "Pd", "Pd", "Pd", "Pd", "Pd", "Pd", "Pd", "Pd", "V", "V", "V", "V", "V", "V", "Pd", "Pd", "Pd", "Pd", "Pd", "Pd", "Pd", "Pd", "Pd", "Pd", "Pd", "Pd"], "cartesian_positions_angstrom": [[-0.303, 2.682, -15.033], [-7.383, 0.022, -15.032], [-0.28, 0.065, -14.973], [-7.408, 2.726, -14.969], [-3.838, 0.054, -14.19], [-3.855, 2.72, -14.188], [-9.229, -1.319, -13.585], [-5.965, 1.397, -13.383], [-1.726, 4.062, -13.395], [-9.23, 1.336, -13.562], [-1.762, 1.386, -13.242], [-5.935, -1.279, -13.23], [-7.794, 2.631, -11.424], [-10.671, 2.632, -11.43], [-4.283, 2.495, -11.37], [-3.407, -0.169, -11.374], [-1.436, 2.961, -11.05], [-6.258, 0.298, -11.043], [-9.231, -0.135, -11.084], [-9.233, 1.759, -9.807], [-2.823, 1.586, -9.76], [-4.864, -1.077, -9.76], [-1.593, 4.82, -9.723], [-6.098, 2.158, -9.719], [-0.158, 1.612, -9.719], [-7.532, -1.054, -9.717], [-9.229, 1.781, -7.905], [-3.074, 1.787, -7.892], [-4.618, -0.881, -7.891], [-6.154, 1.793, -7.856], [-1.542, 4.462, -7.859], [-10.767, -0.893, -7.855], [-7.699, -0.891, -7.855], [-9.233, 0.0, -7.247], [-6.147, 0.015, -7.245], [-1.547, 2.684, -7.243], [-4.606, 2.678, -7.246], [-3.091, 0.016, -7.245], [-0.005, 5.327, -7.22], [-7.688, 2.665, -7.223], [-9.235, 0.009, -5.357], [-6.155, 0.004, -5.351], [-7.7, 2.668, -5.344], [-3.082, 0.004, -5.35], [-4.611, 2.669, -5.349], [0.007, 0.0, -5.34], [-1.542, 2.67, -5.349], [-0.006, 1.782, -4.715], [-7.693, -0.88, -4.715], [-9.229, 1.781, -4.706], [-4.615, -0.882, -4.714], [-6.152, 1.781, -4.715], [-1.542, 4.447, -4.714], [-3.077, 1.78, -4.713], [0.0, 1.776, -2.831], [-7.692, -0.888, -2.831], [-9.23, 1.776, -2.831], [-4.615, -0.888, -2.831], [-6.153, 1.776, -2.831], [-1.538, 4.441, -2.831], [-3.077, 1.776, -2.831], [-1.538, 0.888, -2.204], [-9.23, -1.776, -2.204], [0.0, 3.553, -2.204], [-6.153, 3.553, -2.204], [-7.692, 0.888, -2.204], [-3.077, 3.553, -2.204], [-4.615, 0.888, -2.204], [-1.538, 0.888, -0.317], [-9.23, -1.776, -0.317], [0.0, 3.553, -0.317], [-6.153, 3.553, -0.317], [-7.692, 0.888, -0.317], [-3.077, 3.553, -0.317], [-4.615, 0.888, -0.317], [-9.23, 0.0, 0.314], [-6.153, 0.0, 0.314], [-7.692, 2.664, 0.314], [-3.077, 0.0, 0.314], [-4.615, 2.664, 0.314], [0.0, 0.0, 0.314], [-1.538, 2.664, 0.314], [-9.23, 0.0, 2.206], [-6.153, 0.0, 2.206], [-7.692, 2.664, 2.206], [-3.077, 0.0, 2.206], [-4.615, 2.664, 2.206], [0.0, 0.0, 2.206], [-1.538, 2.664, 2.206], [-1.538, 0.888, 2.831], [-9.23, -1.776, 2.831], [0.0, 3.553, 2.831], [-6.153, 3.553, 2.831], [-7.692, 0.888, 2.831], [-3.077, 3.553, 2.831], [-4.615, 0.888, 2.831], [-1.539, 0.889, 4.719], [-9.228, -1.78, 4.724], [-0.007, 3.556, 4.721], [-6.148, 3.557, 4.72], [-7.683, 0.884, 4.726], [-3.081, 3.551, 4.717], [-4.616, 0.888, 4.721], [0.002, 1.779, 5.344], [-7.686, -0.894, 5.349], [-9.229, 1.77, 5.345], [-4.613, -0.886, 5.342], [-6.149, 1.783, 5.342], [-1.547, 4.442, 5.341], [-3.077, 1.778, 5.339], [-4.62, -0.89, 7.238], [-3.075, 1.783, 7.232], [-6.155, 1.78, 7.244], [-1.533, 4.436, 7.236], [-7.688, -0.885, 7.251], [-10.757, -0.887, 7.241], [-9.224, 1.776, 7.243], [-4.611, 2.665, 7.855], [-1.53, 2.665, 7.85], [-3.071, -0.0, 7.839], [-6.152, 0.003, 7.87], [-7.694, 2.669, 7.868], [-9.226, 0.004, 7.873], [-10.767, 2.663, 7.857], [-4.61, 2.65, 9.741], [-1.527, 2.67, 9.745], [-7.705, 2.67, 9.781], [-9.22, 0.003, 9.773], [-3.066, -0.007, 9.759], [-6.144, -0.003, 9.814], [-0.019, 5.327, 9.764], [-3.038, 1.755, 10.394], [-6.165, 1.773, 10.416], [-10.777, -0.901, 10.414], [-9.244, 1.795, 10.439], [-7.691, -0.888, 10.48], [-1.53, 4.444, 10.478], [-4.592, -0.871, 10.418], [-4.552, 2.724, 12.006], [-1.589, 2.64, 12.212], [-7.45, 2.662, 12.295], [-9.365, 0.029, 12.155], [-2.786, -0.022, 12.465], [-6.413, -0.01, 12.518], [-10.563, 2.691, 12.353], [-1.002, 1.336, 14.519], [-8.659, 1.336, 14.381], [-4.561, 1.329, 14.215], [-1.002, 4.0, 14.508], [-8.666, -1.322, 14.371], [-4.559, 4.005, 14.248], [-10.091, 2.663, 16.032], [-10.109, 0.005, 16.051], [-6.568, -0.002, 15.246], [-2.919, 0.004, 15.716], [-6.593, 2.67, 15.245], [-2.944, 2.663, 15.794], [-7.99, -1.328, 17.097], [-1.27, 1.334, 17.273], [-4.952, 1.339, 16.874], [-7.989, 1.338, 17.098], [-1.272, 4.003, 17.269], [-4.949, 4.005, 16.885], [-9.993, 0.006, 18.581], [-3.216, 2.67, 18.772], [-6.253, 2.671, 18.915], [-9.994, 2.67, 18.575], [-3.22, 0.008, 18.774], [-6.254, 0.008, 18.919], [-1.147, 4.001, 19.877], [-4.676, 3.997, 20.465], [-8.252, -1.329, 19.987], [-1.147, 1.337, 19.881], [-4.676, 1.338, 20.476], [-8.251, 1.338, 19.991], [-10.123, 0.01, 21.295], [-2.622, 2.671, 21.589], [-6.712, 2.671, 21.656], [-10.126, 2.674, 21.294], [-2.622, 0.006, 21.581], [-6.713, 0.005, 21.647], [-0.748, 4.004, 23.351], [-4.658, 3.999, 22.978], [-8.624, -1.325, 23.326], [-0.749, 1.344, 23.309], [-4.66, 1.336, 23.0], [-8.623, 1.344, 23.284]]}, "structure_relaxed_in_r2scan": {"lattice_angstrom": [[0.0, 5.329, 0.0], [-10.768, -2.664, 0.0], [4.514, -0.045, 39.224]], "species": ["V", "V", "V", "V", "V", "V", "Pd", "Pd", "Pd", "Pd", "Pd", "Pd", "Pd", "Pd", "Pd", "Pd", "Pd", "Pd", "Pd", "Si", "Si", "Si", "Si", "Si", "Si", "Si", "C", "C", "C", "C", "C", "C", "C", "Si", "Si", "Si", "Si", "Si", "Si", "Si", "C", "C", "C", "C", "C", "C", "C", "Si", "Si", "Si", "Si", "Si", "Si", "Si", "C", "C", "C", "C", "C", "C", "C", "Si", "Si", "Si", "Si", "Si", "Si", "Si", "C", "C", "C", "C", "C", "C", "C", "Si", "Si", "Si", "Si", "Si", "Si", "Si", "C", "C", "C", "C", "C", "C", "C", "Si", "Si", "Si", "Si", "Si", "Si", "Si", "C", "C", "C", "C", "C", "C", "C", "Si", "Si", "Si", "Si", "Si", "Si", "Si", "C", "C", "C", "C", "C", "C", "C", "Si", "Si", "Si", "Si", "Si", "Si", "Si", "C", "C", "C", "C", "C", "C", "C", "Si", "Si", "Si", "Si", "Si", "Si", "Si", "Pd", "Pd", "Pd", "Pd", "Pd", "Pd", "Pd", "Pd", "Pd", "Pd", "Pd", "Pd", "Pd", "V", "V", "V", "V", "V", "V", "Pd", "Pd", "Pd", "Pd", "Pd", "Pd", "Pd", "Pd", "Pd", "Pd", "Pd", "Pd", "V", "V", "V", "V", "V", "V", "Pd", "Pd", "Pd", "Pd", "Pd", "Pd", "Pd", "Pd", "Pd", "Pd", "Pd", "Pd"], "cartesian_positions_angstrom": [[-0.296, 2.701, -15.028], [-7.38, 0.038, -15.039], [-0.279, 0.072, -14.935], [-7.402, 2.732, -14.93], [-3.817, 0.051, -14.203], [-3.873, 2.712, -14.197], [-9.222, -1.307, -13.578], [-5.955, 1.381, -13.358], [-1.741, 4.048, -13.384], [-9.226, 1.358, -13.548], [-1.774, 1.366, -13.255], [-5.925, -1.3, -13.229], [-7.775, 2.638, -11.397], [-10.693, 2.634, -11.403], [-4.31, 2.53, -11.378], [-3.382, -0.136, -11.387], [-1.466, 2.94, -11.062], [-6.23, 0.278, -11.048], [-9.231, -0.15, -11.097], [-9.234, 1.746, -9.804], [-2.832, 1.589, -9.759], [-4.855, -1.073, -9.757], [-1.595, 4.793, -9.725], [-6.102, 2.134, -9.72], [-0.146, 1.638, -9.718], [-7.551, -1.027, -9.712], [-9.23, 1.783, -7.907], [-3.08, 1.774, -7.88], [-4.613, -0.889, -7.878], [-6.152, 1.795, -7.853], [-1.542, 4.459, -7.856], [-10.769, -0.897, -7.852], [-7.693, -0.897, -7.848], [-9.231, -0.0, -7.262], [-6.148, 0.008, -7.251], [-1.545, 2.672, -7.253], [-4.609, 2.67, -7.233], [-3.084, 0.005, -7.234], [-0.002, 5.328, -7.226], [-7.691, 2.663, -7.224], [-9.231, 0.006, -5.357], [-6.152, 0.001, -5.35], [-7.696, 2.661, -5.337], [-3.081, 0.002, -5.341], [-4.611, 2.666, -5.34], [0.003, -0.002, -5.339], [-1.54, 2.666, -5.351], [0.0, 1.78, -4.724], [-7.693, -0.885, -4.724], [-9.231, 1.775, -4.714], [-4.616, -0.887, -4.718], [-6.152, 1.775, -4.719], [-1.54, 4.44, -4.72], [-3.076, 1.777, -4.718], [0.0, 1.776, -2.831], [-7.692, -0.888, -2.831], [-9.23, 1.776, -2.831], [-4.615, -0.888, -2.831], [-6.153, 1.776, -2.831], [-1.538, 4.441, -2.831], [-3.077, 1.776, -2.831], [-1.538, 0.888, -2.204], [-9.23, -1.776, -2.204], [0.0, 3.553, -2.204], [-6.153, 3.553, -2.204], [-7.692, 0.888, -2.204], [-3.077, 3.553, -2.204], [-4.615, 0.888, -2.204], [-1.538, 0.888, -0.317], [-9.23, -1.776, -0.317], [0.0, 3.553, -0.317], [-6.153, 3.553, -0.317], [-7.692, 0.888, -0.317], [-3.077, 3.553, -0.317], [-4.615, 0.888, -0.317], [-9.23, 0.0, 0.314], [-6.153, 0.0, 0.314], [-7.692, 2.664, 0.314], [-3.077, 0.0, 0.314], [-4.615, 2.664, 0.314], [0.0, 0.0, 0.314], [-1.538, 2.664, 0.314], [-9.23, 0.0, 2.206], [-6.153, 0.0, 2.206], [-7.692, 2.664, 2.206], [-3.077, 0.0, 2.206], [-4.615, 2.664, 2.206], [0.0, 0.0, 2.206], [-1.538, 2.664, 2.206], [-1.538, 0.888, 2.831], [-9.23, -1.776, 2.831], [0.0, 3.553, 2.831], [-6.153, 3.553, 2.831], [-7.692, 0.888, 2.831], [-3.077, 3.553, 2.831], [-4.615, 0.888, 2.831], [-1.532, 0.889, 4.719], [-9.222, -1.778, 4.725], [0.008, 3.553, 4.72], [-6.15, 3.55, 4.725], [-7.685, 0.886, 4.726], [-3.074, 3.554, 4.718], [-4.612, 0.887, 4.723], [0.01, 1.777, 5.344], [-7.684, -0.89, 5.357], [-9.221, 1.775, 5.351], [-4.613, -0.89, 5.347], [-6.149, 1.774, 5.355], [-1.532, 4.44, 5.337], [-3.071, 1.777, 5.341], [-4.607, -0.891, 7.241], [-3.063, 1.777, 7.229], [-6.144, 1.775, 7.255], [-1.526, 4.438, 7.222], [-7.676, -0.888, 7.258], [-10.75, -0.887, 7.234], [-9.215, 1.775, 7.245], [-4.598, 2.66, 7.867], [-1.521, 2.666, 7.85], [-3.06, -0.004, 7.843], [-6.137, 0.001, 7.888], [-7.681, 2.665, 7.891], [-9.214, -0.0, 7.877], [-10.76, 2.661, 7.852], [-4.604, 2.647, 9.747], [-1.515, 2.662, 9.736], [-7.694, 2.662, 9.805], [-9.205, -0.004, 9.764], [-3.056, -0.014, 9.731], [-6.123, 0.0, 9.807], [-0.01, 5.318, 9.739], [-3.014, 1.735, 10.378], [-6.144, 1.775, 10.456], [-10.759, -0.921, 10.395], [-9.247, 1.799, 10.432], [-7.651, -0.897, 10.472], [-1.526, 4.444, 10.456], [-4.571, -0.873, 10.399], [-4.376, 2.754, 12.008], [-1.419, 2.649, 12.182], [-7.15, 2.668, 12.504], [-9.232, 0.005, 12.074], [-2.691, 0.011, 12.437], [-6.342, -0.006, 12.557], [-10.462, 2.659, 12.426], [-1.194, 1.345, 14.538], [-8.742, 1.321, 14.316], [-4.467, 1.34, 14.23], [-1.19, 4.006, 14.537], [-8.753, -1.335, 14.309], [-4.453, 4.009, 14.265], [-10.16, 2.671, 15.944], [-10.144, 0.012, 16.031], [-6.561, 0.007, 15.109], [-3.011, 0.024, 15.893], [-6.635, 2.677, 15.102], [-3.047, 2.671, 16.002], [-8.03, -1.322, 16.959], [-1.247, 1.345, 17.291], [-5.095, 1.347, 16.863], [-8.027, 1.344, 16.959], [-1.249, 4.007, 17.289], [-5.09, 4.008, 16.872], [-9.97, 0.011, 18.558], [-3.234, 2.673, 18.696], [-6.424, 2.677, 18.892], [-9.966, 2.674, 18.539], [-3.248, 0.011, 18.681], [-6.416, 0.013, 18.891], [-1.173, 4.02, 19.85], [-4.735, 3.993, 20.36], [-8.323, -1.316, 20.071], [-1.173, 1.33, 19.854], [-4.735, 1.359, 20.374], [-8.322, 1.337, 20.08], [-10.213, 0.008, 21.284], [-2.681, 2.677, 21.511], [-6.714, 2.674, 21.642], [-10.212, 2.671, 21.28], [-2.693, 0.012, 21.494], [-6.709, 0.008, 21.626], [-0.826, 3.998, 23.291], [-4.678, 4.002, 22.906], [-8.637, -1.323, 23.239], [-0.826, 1.335, 23.253], [-4.68, 1.34, 22.929], [-8.642, 1.343, 23.2]]}}, {"contact_face": "(013)", "contact_strains_percent": [0.7, -0.2], "area_angstrom2": 57.4, "formula": "C56Pd38Si62V17", "electron_barrier_eV": 1.18, "hole_barrier_eV": 1.72, "interface_energy_J_per_m2": 1.4, "rough_electron_barrier_at_the_opposite_face_eV": 1.15, "k_mesh": [4, 4, 1], "largest_force_eV_per_angstrom": 0.068, "relaxation_settled": true, "thickest_mixed_layer_angstrom": 0.0, "contact_atoms": 55, "contact_atoms_over_3.6_angstrom_from_the_semiconductors": 37, "structure_from_the_learned_potential": {"lattice_angstrom": [[-1.538, 7.993, 0.0], [-6.153, -5.329, 0.0], [-1.968, -0.751, 35.51]], "species": ["V", "V", "Pd", "V", "Pd", "Pd", "Pd", "Pd", "Pd", "Pd", "V", "V", "Pd", "Pd", "V", "Pd", "Pd", "Pd", "Si", "Pd", "Si", "Si", "Si", "Si", "Si", "C", "C", "C", "C", "C", "C", "C", "Si", "Si", "Si", "Si", "Si", "Si", "Si", "C", "C", "C", "C", "C", "C", "C", "Si", "Si", "Si", "Si", "Si", "Si", "Si", "C", "C", "C", "C", "C", "C", "C", "Si", "Si", "Si", "Si", "Si", "Si", "Si", "C", "C", "C", "C", "C", "C", "C", "Si", "Si", "Si", "Si", "Si", "Si", "Si", "C", "C", "C", "C", "C", "C", "C", "Si", "Si", "Si", "Si", "Si", "Si", "Si", "C", "C", "C", "C", "C", "C", "C", "Si", "Si", "Si", "Si", "Si", "Si", "Si", "C", "C", "C", "C", "C", "C", "C", "Si", "Si", "Si", "Si", "Si", "Si", "Si", "C", "C", "C", "C", "C", "C", "C", "Si", "Si", "Si", "Si", "Si", "Si", "Si", "V", "Pd", "Pd", "Pd", "V", "Pd", "Pd", "Pd", "Pd", "Pd", "Pd", "Pd", "Pd", "Pd", "V", "V", "Pd", "V", "Pd", "Pd", "Pd", "V", "V", "V", "Pd", "Pd", "Pd", "Pd", "Pd", "Pd", "V", "V", "V", "Pd", "Pd", "Pd"], "cartesian_positions_angstrom": [[-5.976, -0.314, -14.098], [-2.124, 3.065, -14.078], [-2.502, 5.838, -14.049], [-4.036, 1.394, -13.962], [-4.566, 4.053, -13.893], [-5.67, -3.012, -13.885], [-1.533, 0.503, -13.902], [-6.553, 2.233, -13.871], [-3.578, -1.232, -13.853], [-1.268, 4.442, -12.222], [-3.796, 5.488, -11.826], [-1.886, 7.153, -11.807], [-3.534, 2.834, -11.717], [-5.455, 0.883, -11.615], [-6.031, 3.539, -11.57], [-1.004, 1.8, -11.556], [-4.938, -1.911, -11.47], [-2.91, -0.013, -11.158], [-6.543, 1.891, -9.779], [-1.951, 4.33, -9.78], [-4.45, 4.357, -9.765], [-5.793, -3.559, -9.75], [-2.663, 1.949, -9.739], [-4.746, -0.494, -9.738], [-2.976, 6.658, -9.72], [-6.185, 1.782, -7.905], [-4.632, -0.84, -7.896], [-6.126, -3.542, -7.892], [-3.034, 1.769, -7.887], [-4.612, 4.437, -7.873], [-1.55, -0.931, -7.862], [-1.548, 4.432, -7.724], [-4.614, 2.652, -7.282], [-3.066, 0.0, -7.261], [-4.598, -2.642, -7.258], [-0.016, -0.001, -7.241], [-6.196, 0.009, -7.231], [-1.514, 2.686, -7.214], [-3.066, 5.297, -7.176], [-4.616, -2.655, -5.364], [-6.148, 0.009, -5.338], [-3.076, -0.001, -5.364], [-4.615, 2.66, -5.376], [-0.004, 0.002, -5.354], [-1.531, 2.647, -5.327], [-3.09, 5.33, -5.304], [-6.151, -3.553, -4.713], [-1.537, 4.438, -4.715], [-4.615, -0.881, -4.718], [-6.152, 1.777, -4.719], [-1.543, -0.888, -4.711], [-3.076, 1.773, -4.721], [-4.62, 4.439, -4.716], [-6.153, -3.553, -2.831], [-1.538, 4.441, -2.831], [-4.615, -0.888, -2.831], [-6.153, 1.776, -2.831], [-1.538, -0.888, -2.831], [-3.077, 1.776, -2.831], [-4.615, 4.441, -2.831], [-1.538, 0.888, -2.204], [-3.077, 3.553, -2.204], [-6.153, -1.776, -2.204], [-1.538, 6.217, -2.204], [-3.077, -1.776, -2.204], [-4.615, 0.888, -2.204], [-6.153, 3.553, -2.204], [-1.538, 0.888, -0.317], [-3.077, 3.553, -0.317], [-6.153, -1.776, -0.317], [-1.538, 6.217, -0.317], [-3.077, -1.776, -0.317], [-4.615, 0.888, -0.317], [-6.153, 3.553, -0.317], [-4.615, -2.664, 0.314], [-6.153, 0.0, 0.314], [-3.077, 0.0, 0.314], [-4.615, 2.664, 0.314], [0.0, 0.0, 0.314], [-1.538, 2.664, 0.314], [-3.077, 5.329, 0.314], [-4.615, -2.664, 2.206], [-6.153, 0.0, 2.206], [-3.077, 0.0, 2.206], [-4.615, 2.664, 2.206], [0.0, 0.0, 2.206], [-1.538, 2.664, 2.206], [-3.077, 5.329, 2.206], [-1.538, 0.888, 2.831], [-3.077, 3.553, 2.831], [-6.153, -1.776, 2.831], [-1.538, 6.217, 2.831], [-3.077, -1.776, 2.831], [-4.615, 0.888, 2.831], [-6.153, 3.553, 2.831], [-1.534, 0.892, 4.721], [-3.08, 3.556, 4.718], [-6.152, -1.779, 4.722], [-1.539, 6.216, 4.717], [-3.075, -1.773, 4.72], [-4.617, 0.886, 4.726], [-6.156, 3.552, 4.724], [-6.15, -3.552, 5.361], [-1.537, 4.439, 5.341], [-4.616, -0.894, 5.352], [-6.159, 1.775, 5.35], [-1.534, -0.884, 5.343], [-3.074, 1.779, 5.34], [-4.62, 4.444, 5.345], [-3.07, 1.782, 7.221], [-1.534, 4.442, 7.224], [-4.621, 4.444, 7.234], [-1.535, -0.88, 7.231], [-6.165, 1.777, 7.245], [-4.617, -0.9, 7.249], [-6.148, -3.549, 7.274], [-3.073, 5.33, 7.833], [-4.613, 2.66, 7.84], [-3.08, 0.006, 7.842], [-1.542, 2.679, 7.872], [-6.154, -0.002, 7.867], [-0.01, 0.002, 7.891], [-4.605, -2.671, 7.906], [-3.076, 5.33, 9.705], [-4.607, 2.647, 9.712], [-3.084, 0.008, 9.722], [-6.144, 0.004, 9.768], [-1.542, 2.702, 9.783], [-0.027, -0.0, 9.838], [-4.594, -2.68, 9.876], [-1.593, -0.919, 10.39], [-3.075, 1.782, 10.396], [-4.54, 4.384, 10.409], [-6.141, 1.78, 10.409], [-4.59, -0.866, 10.43], [-1.552, 4.493, 10.439], [-6.184, -3.528, 10.455], [-4.559, -3.145, 12.562], [-1.45, 5.697, 12.557], [-3.567, 3.972, 12.562], [-2.435, -1.341, 12.569], [-0.292, 0.362, 12.597], [-5.59, 2.197, 12.621], [-0.873, 2.986, 12.708], [-2.944, 1.294, 12.732], [-5.003, -0.527, 12.756], [-6.703, 3.511, 14.786], [-3.132, -2.706, 14.817], [-2.556, 7.031, 14.853], [-2.014, 4.27, 14.929], [-6.086, 0.708, 14.946], [-5.669, -1.962, 14.946], [-1.5, 1.633, 14.969], [-4.052, 2.493, 14.971], [-3.508, -0.12, 14.972], [-0.967, 3.085, 17.107], [-3.002, 1.301, 17.121], [-5.046, -0.49, 17.076], [-5.572, 2.156, 17.122], [-1.459, 5.746, 17.104], [-3.525, 3.975, 17.11], [-2.462, -1.392, 17.156], [-4.516, -3.186, 17.149], [-0.403, 0.377, 17.172], [-2.937, 5.403, 19.281], [-5.028, 3.605, 19.286], [-7.062, 1.843, 19.332], [-6.051, -3.506, 19.4], [-1.918, 0.056, 19.396], [-3.98, -1.736, 19.341], [-4.468, 0.9, 19.345], [-6.489, -0.865, 19.346], [-2.435, 2.713, 19.385]]}, "structure_relaxed_in_r2scan": {"lattice_angstrom": [[-1.538, 7.993, 0.0], [-6.153, -5.329, 0.0], [-1.97, -0.692, 35.453]], "species": ["V", "V", "Pd", "V", "Pd", "Pd", "Pd", "Pd", "Pd", "Pd", "V", "V", "Pd", "Pd", "V", "Pd", "Pd", "Pd", "Si", "Pd", "Si", "Si", "Si", "Si", "Si", "C", "C", "C", "C", "C", "C", "C", "Si", "Si", "Si", "Si", "Si", "Si", "Si", "C", "C", "C", "C", "C", "C", "C", "Si", "Si", "Si", "Si", "Si", "Si", "Si", "C", "C", "C", "C", "C", "C", "C", "Si", "Si", "Si", "Si", "Si", "Si", "Si", "C", "C", "C", "C", "C", "C", "C", "Si", "Si", "Si", "Si", "Si", "Si", "Si", "C", "C", "C", "C", "C", "C", "C", "Si", "Si", "Si", "Si", "Si", "Si", "Si", "C", "C", "C", "C", "C", "C", "C", "Si", "Si", "Si", "Si", "Si", "Si", "Si", "C", "C", "C", "C", "C", "C", "C", "Si", "Si", "Si", "Si", "Si", "Si", "Si", "C", "C", "C", "C", "C", "C", "C", "Si", "Si", "Si", "Si", "Si", "Si", "Si", "V", "Pd", "Pd", "Pd", "V", "Pd", "Pd", "Pd", "Pd", "Pd", "Pd", "Pd", "Pd", "Pd", "V", "V", "Pd", "V", "Pd", "Pd", "Pd", "V", "V", "V", "Pd", "Pd", "Pd", "Pd", "Pd", "Pd", "V", "V", "V", "Pd", "Pd", "Pd"], "cartesian_positions_angstrom": [[-5.941, -0.395, -14.073], [-2.132, 3.01, -14.049], [-2.527, 5.824, -14.029], [-4.013, 1.385, -13.975], [-4.567, 4.017, -13.878], [-5.637, -3.088, -13.843], [-1.517, 0.461, -13.856], [-6.537, 2.165, -13.814], [-3.576, -1.255, -13.807], [-1.255, 4.439, -12.238], [-3.847, 5.476, -11.821], [-1.883, 7.158, -11.781], [-3.534, 2.839, -11.704], [-5.455, 0.888, -11.545], [-6.018, 3.58, -11.602], [-1.025, 1.79, -11.511], [-4.978, -1.915, -11.424], [-2.882, -0.044, -11.184], [-6.508, 1.926, -9.762], [-1.984, 4.362, -9.806], [-4.446, 4.373, -9.752], [-5.799, -3.566, -9.742], [-2.703, 1.946, -9.744], [-4.7, -0.487, -9.733], [-2.971, 6.637, -9.704], [-6.186, 1.792, -7.898], [-4.628, -0.835, -7.899], [-6.126, -3.544, -7.892], [-3.042, 1.778, -7.894], [-4.616, 4.447, -7.865], [-1.543, -0.925, -7.858], [-1.544, 4.44, -7.737], [-4.616, 2.664, -7.276], [-3.063, 0.004, -7.262], [-4.604, -2.64, -7.256], [-0.014, 0.001, -7.232], [-6.193, 0.012, -7.238], [-1.517, 2.696, -7.233], [-3.06, 5.302, -7.185], [-4.616, -2.651, -5.359], [-6.146, 0.013, -5.34], [-3.075, 0.001, -5.362], [-4.613, 2.662, -5.369], [-0.004, 0.003, -5.345], [-1.531, 2.648, -5.335], [-3.089, 5.332, -5.307], [-6.153, -3.551, -4.715], [-1.536, 4.439, -4.72], [-4.614, -0.878, -4.721], [-6.15, 1.779, -4.72], [-1.544, -0.887, -4.712], [-3.074, 1.774, -4.723], [-4.619, 4.442, -4.718], [-6.153, -3.553, -2.831], [-1.538, 4.441, -2.831], [-4.615, -0.888, -2.831], [-6.153, 1.776, -2.831], [-1.538, -0.888, -2.831], [-3.077, 1.776, -2.831], [-4.615, 4.441, -2.831], [-1.538, 0.888, -2.204], [-3.077, 3.553, -2.204], [-6.153, -1.776, -2.204], [-1.538, 6.217, -2.204], [-3.077, -1.776, -2.204], [-4.615, 0.888, -2.204], [-6.153, 3.553, -2.204], [-1.538, 0.888, -0.317], [-3.077, 3.553, -0.317], [-6.153, -1.776, -0.317], [-1.538, 6.217, -0.317], [-3.077, -1.776, -0.317], [-4.615, 0.888, -0.317], [-6.153, 3.553, -0.317], [-4.615, -2.664, 0.314], [-6.153, 0.0, 0.314], [-3.077, 0.0, 0.314], [-4.615, 2.664, 0.314], [0.0, 0.0, 0.314], [-1.538, 2.664, 0.314], [-3.077, 5.329, 0.314], [-4.615, -2.664, 2.206], [-6.153, 0.0, 2.206], [-3.077, 0.0, 2.206], [-4.615, 2.664, 2.206], [0.0, 0.0, 2.206], [-1.538, 2.664, 2.206], [-3.077, 5.329, 2.206], [-1.538, 0.888, 2.831], [-3.077, 3.553, 2.831], [-6.153, -1.776, 2.831], [-1.538, 6.217, 2.831], [-3.077, -1.776, 2.831], [-4.615, 0.888, 2.831], [-6.153, 3.553, 2.831], [-1.54, 0.895, 4.719], [-3.084, 3.558, 4.715], [-6.157, -1.776, 4.72], [-1.546, 6.221, 4.717], [-3.081, -1.77, 4.72], [-4.624, 0.892, 4.727], [-6.162, 3.556, 4.721], [-6.157, -3.549, 5.359], [-1.542, 4.443, 5.34], [-4.622, -0.888, 5.352], [-6.168, 1.782, 5.354], [-1.542, -0.878, 5.347], [-3.08, 1.783, 5.343], [-4.625, 4.447, 5.343], [-3.08, 1.789, 7.222], [-1.544, 4.449, 7.218], [-4.628, 4.447, 7.226], [-1.547, -0.872, 7.238], [-6.178, 1.786, 7.251], [-4.626, -0.89, 7.244], [-6.16, -3.544, 7.269], [-3.084, 5.335, 7.835], [-4.623, 2.668, 7.848], [-3.093, 0.018, 7.858], [-1.551, 2.687, 7.874], [-6.166, 0.003, 7.868], [-0.025, 0.013, 7.906], [-4.614, -2.665, 7.895], [-3.088, 5.338, 9.695], [-4.626, 2.66, 9.716], [-3.102, 0.028, 9.736], [-6.166, 0.003, 9.76], [-1.559, 2.707, 9.774], [-0.045, 0.013, 9.869], [-4.604, -2.669, 9.837], [-1.625, -0.918, 10.404], [-3.094, 1.806, 10.432], [-4.563, 4.404, 10.415], [-6.155, 1.777, 10.411], [-4.61, -0.87, 10.413], [-1.576, 4.494, 10.445], [-6.186, -3.498, 10.45], [-4.484, -3.145, 12.652], [-1.394, 5.673, 12.556], [-3.494, 3.902, 12.508], [-2.407, -1.415, 12.602], [-0.275, 0.286, 12.518], [-5.53, 2.176, 12.609], [-0.816, 2.925, 12.628], [-2.864, 1.238, 12.78], [-4.974, -0.534, 12.724], [-6.666, 3.437, 14.751], [-3.059, -2.78, 14.822], [-2.519, 6.99, 14.838], [-1.961, 4.226, 14.862], [-6.066, 0.685, 14.903], [-5.603, -2.02, 14.876], [-1.433, 1.605, 14.98], [-4.04, 2.479, 14.961], [-3.469, -0.187, 14.928], [-0.957, 3.089, 17.067], [-2.978, 1.286, 17.082], [-5.028, -0.496, 17.022], [-5.555, 2.121, 17.087], [-1.422, 5.725, 17.072], [-3.477, 3.965, 17.091], [-2.451, -1.41, 17.133], [-4.514, -3.2, 17.102], [-0.393, 0.37, 17.133], [-2.899, 5.405, 19.268], [-4.998, 3.596, 19.248], [-7.039, 1.852, 19.311], [-6.038, -3.493, 19.358], [-1.9, 0.066, 19.362], [-3.951, -1.745, 19.299], [-4.446, 0.874, 19.314], [-6.46, -0.869, 19.314], [-2.412, 2.707, 19.363]]}}], "notes_on_the_results": {"notes": ["the search could add or remove atoms at the chemical potentials given, as if from a reservoir, and the interface energy includes what that gained; had the two crystals been their only source, with pure elements left over, the same cells would give 1.83 J/m², or less if those elements reacted in turn"]}, "run_times": ["structure search with the learned potential PET-MAD, 6 runs (142 to 187 atoms): 658 to 1,027 s each on 16 vCPUs (AMD EPYC).", "r²SCAN relaxation in our DFT code, 4 runs (142 to 187 atoms): 152 to 450 s each on 16 vCPUs (AMD EPYC, Intel Xeon).", "r²SCAN single point in our DFT code (142 atoms): 1,774 s on 16 vCPUs (Intel Xeon).", "r²SCAN single point in our DFT code, 3 runs (173 to 187 atoms): 243 to 993 s each on 16 vCPUs (Intel Xeon)."]}